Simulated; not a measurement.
{"formula": "SiO2", "space_group": "Pmma", "property": "spin–orbit splittings at the band edges", "method": {"name": "r²SCAN with spin–orbit coupling", "program": "dft", "known_error": "In our tests on 11 semiconductors with no atom heavier than tellurium, r²SCAN's split-off energies were typically 5% under the measured ones (in Carrier and Wei, arXiv:cond-mat/0403409), while its gaps are usually too narrow, and its spin splittings have had only one test against measurement (Sakano et al., arXiv:1205.3005)."}, "notes": ["The bands, and so the gap, were made self-consistent with spin–orbit coupling, with no atom moved.", "The crystal has an inversion, which with time reversal keeps every level twofold, so no band's spins are split.", "The remaining notes are on the crystal's structure and ground state.", "The gap in r²SCAN is typically 20 to 30% too narrow, by our tests."], "caution": "The crystal's structure or ground state is in some doubt; see the notes after the results.", "values": {"r²SCAN_gap_without_the_coupling_eV": 6.17, "r²SCAN_gap_with_the_coupling_eV": 6.17, "valence_top_at": "Γ", "conduction_bottom_at": "Γ", "valence_spin_splitting_meV": 0, "valence_spin_splitting_coefficient_α_eV_Å": 0, "conduction_spin_splitting_meV": 0, "conduction_spin_splitting_coefficient_α_eV_Å": 0}, "measured": ["Measured on SiO2 (phase not stated): band gap 9.0 eV (300 K).", "Measured on SiO2 (amorphous, fused silica): band gap 8.9 eV.", "Measured on SiO2 (amorphous, fused silica): band gap 9.0 eV (298 K)."], "structure": {"cell": {"a": 5.239, "b": 7.427, "c": 8.13}, "sites": [["Si", "2e", 0.25, 0, 0.1132], ["Si", "4k", 0.25, 0.288, 0.3953], ["O", "2a", 0, 0, 0], ["O", "2f", 0.25, 0.5, 0.3536], ["O", "4h", 0, 0.2355, 0.5], ["O", "4k", 0.25, 0.1788, 0.2253]], "relaxed_in": "r²SCAN", "starting_structure": "a calculated one from the Alexandria database"}, "ground_state": {"method": "r²SCAN", "program": "dft", "energy_above_hull_meV_per_atom": 20, "magnetic_order": "none"}, "notes_on_the_results": {"notes": ["Without the coupling, neither edge is a threefold level that lies clear of the other bands, so no split-off energy is given.", "The remaining notes are on the crystal's structure and ground state.", "The crystal lies 20 meV per atom above another structure of this formula, a measured one (COD 9005017) in space group P3_221."]}, "run_times": {"this_property": ["r²SCAN+SOC single point with band energies (18 atoms, 45 k-points, with a search for the band edges over many further k-points): 11 s on 16 vCPUs (Intel Xeon)."]}}